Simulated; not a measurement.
{"formula": "Bi2MnTe4", "space_group": "R-3m", "property": "refractive index and optical absorption", "method": {"name": "r²SCAN+rVV10 by independent particles, moved to HSE06's gap, without excitons, local fields, phonons or spin–orbit coupling", "program": "dft", "known_error": "In our test on PbTe, whose gap spin–orbit coupling nearly closes, this method falsely made it a solar cell of 28% efficiency."}, "notes": ["Spin–orbit coupling, which is left out, may change the gap and this spectrum.", "The onsets share the error of HSE06's gap. In our tests on 44 magnetic insulators of 3d metals, HSE06 missed the measured gap, mostly an edge of absorption, by 0.7 eV on average, and was usually too wide.", "The remaining notes are on the crystal's structure and ground state.", "Without spin–orbit coupling, the gap in r²SCAN+rVV10 of a compound of Pb, Bi or Po can be far wider than the real one, as it is in PbTe and Bi₂Te₃.", "With spin–orbit coupling a gap in r²SCAN+rVV10 is usually too narrow, so it needn't be nearer the real one than the gap without.", "r²SCAN+rVV10 can choose the wrong magnetic order, or give one to a crystal that really has none."], "caution": "Some of these results are doubtful; see the notes after them.", "values": {"refractive_index_at_long_wavelengths": 4.41, "electronic_permittivity": 19.4, "refractive_index_at_589_nm": 6.34, "refractive_index_at_589_nm_by_polarisation": {"across c": 6.12, "along c": 6.82}, "birefringence_at_long_wavelengths": 0.05, "birefringence_at_589_nm": 0.702, "abbe_number": null, "onset_of_direct_absorption_at_1_per_μm_eV": 1.36, "onset_above_band_gap_eV": 0.23, "onset_of_direct_absorption_at_10_per_μm_eV": 1.51, "direct_absorption_at_589_nm_per_μm": 50, "efficiency_of_an_ideal_solar_cell_0.5_μm_thick_by_direct_absorption_percent": 27.2}, "structure": {"cell": {"a": 4.311, "c": 41.716}, "sites": [["Bi", "6c", 0, 0, 0.4217], ["Mn", "3a", 0, 0, 0], ["Te", "6c", 0, 0, 0.1299], ["Te", "6c", 0, 0, 0.2963]], "relaxed_in": "r²SCAN+rVV10", "starting_structure": "a measured one from the Crystallography Open Database"}, "ground_state": {"method": "r²SCAN+rVV10", "program": "dft", "energy_above_hull_meV_per_atom": 9, "magnetic_order": "antiferromagnetic"}, "notes_on_the_results": {"notes": ["Spin–orbit coupling takes much of r²SCAN+rVV10's gap, so this spectrum, which lacks it, may be far from the real one.", "Every transition is moved up by 0.17 eV, which makes the least direct gap 1.20 eV, as in HSE06. The band gap in HSE06 is 1.14 eV, and without phonons nothing is absorbed between the two.", "The transition across r²SCAN+rVV10's least direct gap is weak: its Kane energy 2|p|²/m is 0.67 eV, as a mean over polarisations (0.00 across c and 2.0 along c). The first transition at that point whose mean Kane energy is 1 eV or more lies 0.21 eV higher.", "The polarisations' onsets lie close together: their spread, from where one reaches 1 per μm to where all do, is 0.02 eV.", "Up to 8 eV, the mean ε₂, smoothed, has a peak of 42 at 2.5 eV.", "Light of 589 nm lies above the direct gap, so the index there is the real part of a complex one, which we haven't tested and which can change fast with the wavelength. The mean index doesn't rise from 656 nm to 486, where it is 6.18 and 5.40, so it has no Abbe number.", "Sunlight (AM1.5G) offers 43.0 mA/cm² above the band gap of 1.14 eV, of which a film 500 nm thick on a mirror, with no reflection at its front, absorbs 35.1. With only the radiative loss of a perfect absorber with that gap, a film's efficiency would be 27.2%.", "In a magnet one shift for all transitions is crude, and those within an ion's own shell, which colour many such crystals, are missing. Local fields would lower the index and the absorption most for light polarised perpendicular to its layers. In our tests on four layered semiconductors, that index less the one within the layers was 0.2 to 0.6 too high, so a large birefringence may be half the real one, and a small one many times too small or of the wrong sign. With Bi, spin–orbit coupling could lower the edge by as much as 1.2 eV. If p, d or f levels of Bi and Te form a band edge, spin–orbit coupling mixes them, which can brighten a weak or forbidden transition, though not one that parity forbids."]}, "run_times": {"this_property": ["HSE06 single point with band energies (14 atoms, 25 k-points, bands at 6 k-points, spin-polarised): 8.5 min on 16 vCPUs (Intel Xeon).", "PBEsol+U single point (14 atoms, 16 k-points, spin-polarised): 15 s on 4 vCPUs (Intel Xeon).", "HSE06 single point (14 atoms, 25 k-points, spin-polarised): 89 s on 16 vCPUs (AMD EPYC).", "r²SCAN+rVV10 single point with independent-particle optics, 2 runs (14 atoms, 100 k-points, spin-polarised): 31 s (1 k-point for the optics, 33 empty bands) and 6.0 min (88 empty bands) on 16 vCPUs (AMD EPYC).", "Together these used 4.4 vCPU-hours."]}}